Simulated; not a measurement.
{"formula": "RbNaReBr6", "space_group": "P-31c", "property": "electric field gradients and quadrupole couplings", "method": {"name": "r²SCAN+rVV10", "program": "dft", "known_error": "In our tests on 74 crystals, none a known magnet or with a U, 83 quadrupole couplings lay typically 10% from the measured ones, but small ones can be far off, and in four salts with nearly degenerate d orbitals Fe's Mössbauer splittings were mostly 1.6 to 3 times too large."}, "notes": ["The gradients are for atoms at rest. Vzz is the tensor's principal value of largest size. A coupling is the size of eQVzz/h, for the isotope's tabulated quadrupole moment Q (Stone, IAEA, INDC(NDS)-0833, 2021). The gradients are calculated with harder PAW data than usual, which can change the gradients at elements other than Re by about a tenth.", "Spin–orbit coupling is left out, which can move the gradients at and beside Re. In our tests it moved some heavy elements' by next to nothing, and Bi's in Bi₂Se₃ by over half.", "The gradients are those of the magnetic state, whose order, uneven filling of the orbitals or slight distortion can give a site a gradient or an asymmetry that the structure's symmetry forbids. Where it makes a site's atoms differ, the largest is given. An NQR line leaves out the hyperfine field of that order, which would split it.", "The remaining notes are on the crystal's structure and ground state.", "Without a U, the gap in r²SCAN+rVV10 of a compound with moments on an open d shell can be several times too narrow.", "With spin–orbit coupling a gap in r²SCAN+rVV10 is usually too narrow, so it needn't be nearer the real one than the gap without.", "The magnetic orders were compared without spin–orbit coupling, which is strong on Re, and can change which is lowest.", "r²SCAN+rVV10 can choose the wrong magnetic order, or give one to a crystal that really has none."], "caution": "The crystal's structure or ground state is in some doubt; see the notes after the results.", "structure": {"cell": {"a": 7.188, "c": 13.988}, "sites": [["Rb", "2b", 0, 0, 0], ["Na", "2c", "1/3", "2/3", 0.25], ["Re", "2d", "2/3", "1/3", 0.25], ["Br", "12i", 0.0414, 0.3902, 0.6446]], "relaxed_in": "r²SCAN+rVV10", "starting_structure": "a calculated one from the Alexandria database"}, "values": {"sites": {"Rb": {"Vzz_1e21_V_per_m2": -1.42, "asymmetry": 0.0, "isotope": "87Rb", "quadrupole_coupling_size_MHz": 4.59, "highest_NQR_line_MHz": 2.3}, "Na": {"Vzz_1e21_V_per_m2": 0.33, "asymmetry": 0.01, "isotope": "23Na", "quadrupole_coupling_size_MHz": 0.832, "highest_NQR_line_MHz": 0.416}, "Re": {"Vzz_1e21_V_per_m2": -0.74, "asymmetry": 0.0, "Vzz_axis": "along c", "isotope": "187Re", "quadrupole_coupling_size_MHz": 34.5, "highest_NQR_line_MHz": 10.3}, "Br": {"Vzz_1e21_V_per_m2": 34.0, "asymmetry": 0.1, "isotope": "79Br", "quadrupole_coupling_size_MHz": 254, "highest_NQR_line_MHz": 127}}}, "ground_state": {"method": "r²SCAN+rVV10", "program": "dft", "energy_above_hull_meV_per_atom": 70, "magnetic_order": "antiferromagnetic"}, "notes_on_the_results": {"notes": ["By Löwdin's projections, Re's d orbitals hold 5.38 electrons, and dxy + dx²−y² − (dxz + dyz)/2 − dz² is +0.01, with z along the axis of Vzz. These counts move charge from anions to cations, so they compare only between sites with like neighbours, and to about 0.03 electron. A positive imbalance makes Vzz more positive, but uneven p orbitals, which aren't counted, often outweigh it.", "The remaining notes are on the crystal's structure and ground state.", "The ground state's band edges weren't searched for again with spin–orbit coupling, so its gap with that may be too wide."]}, "run_times": {"this_property": ["r²SCAN+rVV10 single point with electric field gradients (36 atoms, 54 k-points, spin-polarised, 800 eV cutoff): 7.2 min on 32 vCPUs (Intel Xeon).", "r²SCAN+rVV10 single point (36 atoms, 54 k-points, spin-polarised): 2.1 min on 16 vCPUs (Intel Xeon).", "Together these used 4.4 vCPU-hours."]}}